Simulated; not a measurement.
{"formula": "Tl3V5O14", "space_group": "P31m", "property": "relaxed structure and formation energy", "method": {"name": "r²SCAN", "program": "our DFT code", "known_error": "On oxides and halides in our tests, it missed measured formation enthalpies by 0.07 eV per atom and volumes by 1% on average. Its competing phases and elements may have used any of our builds. Put on one zero, their energies agreed within 0.13 meV per atom in nine of ten, but about one magnetic run in fifty ended in another state."}, "notes": ["A learned potential took the relaxation's first steps, and DFT finished it. No distortion of lower symmetry was looked for, except any that an order of spins or orbitals brings, so the crystal may be unstable against one.", "The values with spin–orbit coupling rest on a further run, with no atom moved. All the others leave it out. In our tests on six compounds, our DFT code and VASP differed by 0.01 eV per atom on average in the coupling's effect on the formation energy.", "The hull is built from a list of measured and predicted phases of these elements, in the same method. Most of those were relaxed by a learned potential and then loosely by DFT, which in a few left the potential's cell as it was.", "In our tests the cohesive energies of 22 transition metals missed by 0.4 eV per atom on average, and a compound carries its elements' errors in proportion.", "Without spin–orbit coupling, which lowers free atoms of Tl, Pb, Bi and Po, the cohesive energy is too high.", "A label such as V1 counts that element's sites, in the structure's order.", "The formation energy is relative to hcp Tl, bcc V and O₂ molecules.", "Our list of phases has no other structure of this formula, so none was compared.", "In our tests on thirteen oxides of pentavalent V, the gap in r²SCAN was from 13% narrower than the measured one to 30% wider, and more often wider."], "values": {"formation_energy_eV_per_atom": -2.242, "energy_above_hull_meV_per_atom": 0, "cohesive_energy_eV_per_atom": 5.4, "band_gap_eV": 2.09, "gap_is_direct": false, "least_direct_gap_eV": 2.11, "density_g_per_cm3": 5.36, "volume_Å3_per_atom": 15.39, "magnetic_order": "none", "formation_energy_with_spin_orbit_eV_per_atom": -2.215, "band_gap_with_spin_orbit_eV": 2.07, "least_direct_gap_with_spin_orbit_eV": 2.09, "dimensions_of_bonding": 3, "is_polar": true, "nearest_neighbours_Å": {"V–O": 1.6, "Tl–O": 2.86}, "neighbours": {"Tl": "10 O at 2.86 to 3.36 Å [1 more O at 3.62 Å]", "V1": "4 O (1 at 1.63 and 3 at 1.74 Å) [VO₄ tetrahedron]", "V2": "5 O (1 at 1.60, 2 at 1.81 and 2 at 1.92 Å) [VO₅ square pyramid]", "O1": "1 V at 1.63 Å and 3 Tl at 2.91 Å", "O2": "2 V at 1.81 Å (142° apart) and 1 Tl at 2.86 Å", "O3": "1 V at 1.60 Å and 3 Tl (2 at 3.16 and 1 at 3.36 Å)", "O4": "2 V at 1.74 and 1.92 Å (140° apart) and 2 Tl at 2.94 and 3.02 Å"}, "shortest_distances_of_other_pairs_Å": {"V–V": 3.43, "Tl–V": 3.63}, "lowest_mixture_of_other_formulas": [{"formula": "TlV3O8", "space_group": "P2_1/m", "share_of_atoms": 0.545, "formation_energy_eV_per_atom": -2.337, "structure_is_from": "the Materials Project"}, {"formula": "TlVO3", "space_group": "Pbcm", "share_of_atoms": 0.455, "formation_energy_eV_per_atom": -2.102, "structure_is_from": "the Materials Project"}], "energy_above_that_mixture_meV_per_atom": -12}, "measured": ["Measured at an unlisted temperature: a = 8.740 Å and c = 5.085 Å (Yeon et al., Inorganic Chemistry, 2010; COD 4316138). The relaxed volume is 0.7% larger. In the measured cell, the relaxed fractional coordinates put every atom within 0.03 Å of its measured place.", "Measured: volume 15.29 Å³/atom (296 K, diffraction)."], "structure": {"cell": {"a": 8.685, "c": 5.183}, "sites": [["Tl", "3c", 0.3889, 0, 0], ["V", "2b", "1/3", "2/3", 0.4713], ["V", "3c", 0.7719, 0, 0.4792], ["O", "2b", "1/3", "2/3", 0.7857], ["O", "3c", 0.1676, 0, 0.409], ["O", "3c", 0.7539, 0, 0.7856], ["O", "6d", 0.1688, 0.7072, 0.3558]], "relaxed_in": "r²SCAN", "before_relaxation": {"source": "a measured one from the Crystallography Open Database", "space_group": "P31m", "cell": {"a": 8.74, "c": 5.085}, "sites": [["Tl", "3c", 0.3915, 0, 0], ["V", "2b", "1/3", "2/3", 0.4696], ["V", "3c", 0.7715, 0, 0.478], ["O", "2b", "1/3", "2/3", 0.7911], ["O", "3c", 0.1676, 0, 0.4099], ["O", "3c", 0.7536, 0, 0.7911], ["O", "6d", 0.1692, 0.7076, 0.3527]]}}, "notes_on_the_results": {"notes": ["Through its 10 O, Tl shares faces with 4 Tl, edges with 5 V, and corners with 2 Tl and 5 V. Through its 4 O, V1 shares edges with 3 Tl, and corners with 3 Tl and 3 V (V–O–V 140°). Through its 5 O, V2 shares edges with 3 Tl, and corners with 3 Tl and 4 V (V–O–V 140 to 142°).", "The relaxed crystal is itself among the listed phases, one from the Materials Project, and the Materials Project or the COD lists a sample in its space group.", "No moments survive from a start with parallel spins.", "The band gap is indirect, from Γ to A. The least direct gap lies at Γ."]}, "run_times": {"relaxation_and_ground_state": ["The learned potential PET-OMat, first guess at the structure, which DFT may not use (22 atoms): 8 s on 4 vCPUs (AMD EPYC).", "Our DFT code, r²SCAN single point, 2 runs (22 atoms): 15 s (24 k-points) and 28 s (45 k-points, spin-polarised) on 4 vCPUs (AMD EPYC).", "Our DFT code, r²SCAN relaxation, 2 runs (22 atoms): 12 s (175 k-points, 2 steps) and 22 s (45 k-points, 10 steps) on 16 vCPUs (AMD EPYC).", "Our DFT code, r²SCAN single point with band energies (22 atoms, 45 k-points, bands at 46 k-points): 12 s on 16 vCPUs (AMD EPYC).", "Our DFT code, r²SCAN single point with band energies (22 atoms, 45 k-points, bands at 7 k-points): 34 s on 4 vCPUs (AMD EPYC).", "Our DFT code, r²SCAN+SOC single point with band energies (22 atoms, 24 k-points, bands at 11 k-points): 26 s on 16 vCPUs (AMD EPYC).", "Together these used 25 vCPU-minutes."]}}